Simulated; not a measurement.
{"formula": "CsCd2MnBr8", "space_group": "P-1", "property": "Bader charges", "method": {"name": "r²SCAN+U+rVV10 (U = 1.7 eV on Mn), with Bader's analysis of the density", "program": "our DFT code", "known_error": "In our tests on over 100 crystals, our DFT code's and VASP's mean charges of an element differed by 0.01 e in the median, and by about 0.3 e at most, in perchlorates, where our DFT code's match a calculation with all the electrons."}, "notes": ["Sites are numbered by element in the order of the structure's list, and are given only where an element's atoms differ by 0.05 e or more.", "A Bader charge is not an oxidation state: in a salt it's usually smaller, and in an alloy it also counts how the atoms share the space.", "Our own script averages the atoms' charges, and gives any maximum of the density on a bond between two like atoms of a non-metal or metalloid to those atoms.", "The remaining notes are on the crystal's structure and ground state.", "In our tests on five chlorides and bromides, the gap in r²SCAN with a U was up to 1.5 eV too narrow.", "r²SCAN+U+rVV10 can choose the wrong magnetic order, or give one to a crystal that really has none."], "caution": "The crystal's structure or ground state is in some doubt; see the notes after the results.", "values": {"mean_charges_e": {"Cs": 0.87, "Cd": 1.06, "Mn": 1.42, "Br": -0.55}, "charges_of_unlike_sites_e": {"Br1": -0.49, "Br2": -0.58, "Br3": -0.55, "Br4": -0.59}, "mean_basin_volumes_Å3": {"Cs": 40.5, "Cd": 18.6, "Mn": 10.8, "Br": 36.0}}, "structure": {"cell": {"a": 7.258, "b": 6.646, "c": 9.478, "alpha": 74.44, "beta": 82.74, "gamma": 60}, "sites": [["Cs", "1a", 0, 0, 0], ["Cd", "2i", 0.4571, 0.2903, 0.3368], ["Mn", "1b", 0, 0, 0.5], ["Br", "2i", 0.1707, 0.6731, 0.72], ["Br", "2i", 0.2285, 0.1937, 0.5651], ["Br", "2i", 0.2998, 0.7684, 0.344], ["Br", "2i", 0.344, 0.3163, 0.0855]], "relaxed_in": "r²SCAN+U+rVV10 (U = 1.7 eV on Mn)", "starting_structure": "a calculated one from the Alexandria database"}, "ground_state": {"method": "r²SCAN+U+rVV10", "program": "our DFT code", "energy_above_hull_meV_per_atom": 93, "magnetic_order": "antiferromagnetic", "kind_of_order_is_decided_in_this_method": false}, "notes_on_the_results": {"notes": ["The remaining notes are on the crystal's structure and ground state.", "The crystal's relaxation moved far from the starting structure.", "The magnetic order is undecided, since the lowest states are too close to rank with confidence."]}, "run_times": {"this_property": ["Our DFT code, r²SCAN+U+rVV10 single point with Bader charges (24 atoms, 60 k-points, spin-polarised): 86 s on 16 vCPUs (Intel Xeon)."]}}